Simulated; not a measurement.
{"formula": "ZrFeRu2C", "space_group": "P4/mmm", "property": "optical response and colour of a metal", "method": {"name": "r²SCAN", "program": "dft", "known_error": "In our tests on 21 metals, its reflectance near 633 nm missed the measured one by 4 percentage points in the median, but by 19 to 28 in copper, TiN and AuAl₂, and in an earlier test by 38 in VN."}, "notes": ["The spectrum is that of independent particles, without local fields or spin–orbit coupling. The free electrons' damping isn't calculated, but taken as 0.1 eV. The transitions between bands are smeared by 0.1 eV, and their lifetimes, which would smooth peaks and dips, are left out.", "A reflectance is a flat surface's at normal incidence, and the colour is that of its mirror reflection in daylight. They and ε are means over polarisations. The film is free-standing and has that mean ε, and the sunlight is AM1.5G. The sphere is far smaller than the wavelength, and a value for a range is a mean over photon energy.", "These are the figures of the magnetic order that is given, and can change much with that order. The plasma energy and colour can be far off if the moments are false.", "The lowest plasmon is taken as the first energy at which ε₁ rises through zero with an ε₂ under 2, or under 5 if that zero is sharp. The strongest peak of energy loss can lie far higher. Over 8 eV ε₁ often grazes zero, so the plasmon can be many eV wide, and another zero could have counted. Its energy hasn't been tested against measurement.", "The remaining notes are on the crystal's structure and ground state.", "r²SCAN puts the magnetic metals Cr, Fe and Co too low in energy beside many of their compounds, so one that has been made can seem unstable, most of all where that element is among its competing phases.", "r²SCAN can give a metal moments that are too large, or that the real one lacks, and can choose the wrong order."], "values": {"unscreened_plasma_energy_of_free_electrons_eV": 3.54, "least_unscreened_plasma_energy_over_polarisations_eV": 2.99, "polarisation_of_plasmon_and_onset": "along c", "lowest_plasmon_eV": 11.74, "interband_onset_eV": null, "reflectance_percent": {"450 nm": 54, "550 nm": 54, "633 nm": 54, "650 nm": 54}, "permittivity_at_633_nm": {"ε1": 19, "ε2": 27}, "interband_ε2": {"0.5 eV": 23, "0.75 eV": 19, "1 eV": 18, "1.25 eV": 15, "1.5 eV": 20, "2 eV": 27, "3 eV": 29, "5 eV": 10}, "colour_CIELAB": {"L*": 78, "a*": 0, "b*": 0, "C*": 0}, "sunlight_absorbed_by_an_opaque_piece_percent": 47, "daylight_through_a_10_nm_film_percent": 15, "width_of_hyperbolic_range_eV": 0.0, "absorption_of_a_small_sphere_in_water_um2_per_um3": {"400 to 700 nm": 7.1, "700 to 1350 nm": 3.2}, "mean_interband_ε2_from_800_to_2500_nm": 18}, "structure": {"cell": {"a": 4.087, "c": 3.898}, "sites": [["Zr", "1a", 0, 0, 0], ["Fe", "1c", 0.5, 0.5, 0], ["Ru", "2e", 0, 0.5, 0.5], ["C", "1d", 0.5, 0.5, 0.5]], "relaxed_in": "r²SCAN", "starting_structure": "a calculated one from the Alexandria database"}, "ground_state": {"method": "r²SCAN", "program": "dft", "energy_above_hull_meV_per_atom": 127, "magnetic_order": "antiferromagnetic"}, "notes_on_the_results": {"notes": ["The free electrons' plasma energy is 3.54 eV (3.0 across c and 4.5 along c). The plasmon is given for light polarised along c, where the crystal conducts best. That polarisation's ε₁ first rises through zero at 0.92 eV, but with an ε₂ of 15 that is too damped to count as a plasmon. The lowest zero that is sharp, or has little loss, is the plasmon at 11.74 eV.", "Up to 8 eV, the mean ε₂ of the transitions between bands has local peaks of 23 at 0.6 eV and 29 at 3.0 eV. For light polarised along c, the ε₂ of the transitions between bands is already over 1 at 0.3 eV, the lowest energy that is looked at, so no onset is given. A clear window, in which it stays under 1 just above the plasmon, is looked for only where the plasmon lies under 5 eV.", "Between 0.5 and 5 eV, a small sphere of it in water absorbs with its most prominent peak at 0.98 eV, where its cross-section for each volume is 3.6 μm² per μm³ and ε is 3.2 + 14i for the polarisation that absorbs most. By 5 eV that cross-section has risen further, to 50. The sphere's plasmon needs ε₁ near −3.5 and a small ε₂.", "From 0.45 eV to 0.92 eV, ε₁ is negative for one polarisation and positive for another, and that is the widest of several such stretches. But to count as hyperbolic it has to be larger in size than ε₂ in both, and no such range is 0.05 eV wide. Within that stretch it comes nearest at 0.72 eV, where ε is 15 + 23i across c and −14 + 22i along c."]}, "run_times": {"this_property": ["r²SCAN single point with independent-particle optics (10 atoms, 648 k-points, 324-point k-mesh for the optics, 148 bands, k·p interpolation between the k-points, spin-polarised): 4.0 min on 4 vCPUs (AMD EPYC)."]}}